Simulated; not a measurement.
{"formula": "ScHfSnC", "space_group": "P-3m1", "property": "relaxed structure and formation energy", "method": {"name": "r²SCAN", "program": "dft", "known_error": "On alloys and other crystals with few anions or none in our tests, it missed measured formation enthalpies by 0.05 eV per atom and volumes by 1.5% on average. Its competing phases and elements may have used any of our builds. Put on one zero, their energies agreed within 0.13 meV per atom in nine of ten, but about one magnetic run in fifty ended in another state."}, "notes": ["A learned potential took the relaxation's first steps, and DFT finished it. No distortion of lower symmetry was looked for, except any that an order of spins or orbitals brings, so the crystal may be unstable against one.", "The values with spin–orbit coupling rest on a further run, with no atom moved. All the others leave it out.", "The hull is built from a list of measured and predicted phases of these elements, in the same method. Most of those were relaxed by a learned potential and then loosely by DFT, which in a few left the potential's cell as it was.", "In our tests the cohesive energies of 22 transition metals missed by 0.4 eV per atom on average, and a compound carries its elements' errors in proportion.", "The states at the Fermi level are averaged over about 0.1 eV.", "A label such as C1 counts that element's sites, in the structure's order.", "Our list of phases has no other structure of this formula, so none was compared.", "r²SCAN puts grey tin, the reference for Sn, about 0.1 eV per atom too far below white tin, the metal (against the real difference in Mehl et al., arXiv:2010.07168). So a metal's formation energy can be about 0.1 eV too high for each Sn atom, as our fit to measured intermetallics also finds, with a wide scatter. That changes its energy above the hull only where elemental Sn is a competing phase."], "values": {"formation_energy_eV_per_atom": -0.816, "energy_above_hull_meV_per_atom": 75, "cohesive_energy_eV_per_atom": 6.13, "band_gap_eV": 0.0, "states_at_fermi_level_per_eV_per_atom": 0.42, "unenhanced_sommerfeld_coefficient_mJ_per_K2_per_mol_of_atoms": 0.98, "density_g_per_cm3": 8.28, "volume_Å3_per_atom": 17.76, "magnetic_order": "none", "formation_energy_with_spin_orbit_eV_per_atom": -0.817, "band_gap_with_spin_orbit_eV": 0.0, "states_at_fermi_level_with_spin_orbit_per_eV_per_atom": 0.41, "dimensions_of_bonding": 3, "is_polar": false, "nearest_neighbours_Å": {"Sc–C": 2.28, "Hf–C": 2.29, "Hf–Sn": 3.07}, "neighbours": {"Sc": "3 C at 2.28 Å, 9 Sc (3 at 3.09 and 6 at 3.36 Å) and 3 Sn at 3.14 Å", "Hf": "3 C at 2.29 Å, 3 Sn at 3.07 Å and 9 Hf (3 at 3.11 and 6 at 3.36 Å)", "Sn": "3 Hf at 3.07 Å, 3 Sc at 3.14 Å and 6 Sn at 3.36 Å [anticuboctahedron]", "C1": "6 Sc at 2.28 Å [CSc₆ octahedron, angles 85 to 95°]", "C2": "6 Hf at 2.29 Å [CHf₆ octahedron, angles 86 to 94°]"}, "lowest_mixture_of_other_formulas": [{"formula": "HfC", "space_group": "Fm-3m", "share_of_atoms": 0.5, "formation_energy_eV_per_atom": -1.086, "structure_is_from": "the Materials Project"}, {"formula": "ScSn", "space_group": "I4_1/amd", "share_of_atoms": 0.5, "formation_energy_eV_per_atom": -0.695, "structure_is_by_analogy": true}], "energy_above_that_mixture_meV_per_atom": 75}, "structure": {"cell": {"a": 3.358, "c": 14.546}, "sites": [["Sc", "2d", "1/3", "2/3", 0.0827], ["Hf", "2d", "1/3", "2/3", 0.4163], ["Sn", "2d", "1/3", "2/3", 0.7472], ["C", "1a", 0, 0, 0], ["C", "1b", 0, 0, 0.5]], "relaxed_in": "r²SCAN", "before_relaxation": {"source": "a calculated one from the Open Quantum Materials Database", "space_group": "P-3m1", "cell": {"a": 3.362, "c": 14.651}, "sites": [["Sc", "2d", "1/3", "2/3", 0.0821], ["Hf", "2d", "1/3", "2/3", 0.4168], ["Sn", "2d", "1/3", "2/3", 0.7482], ["C", "1a", 0, 0, 0], ["C", "1b", 0, 0, 0.5]]}}, "notes_on_the_results": {"notes": ["Through its 3 C, Sc shares edges with 3 Sc, and corners with 9 Sc (Sc–C–Sc 95 to 180°). Through its 3 C, Hf shares edges with 3 Hf, and corners with 9 Hf (Hf–C–Hf 94 to 180°). That count leaves out Sn.", "The formation energy is relative to hcp Sc (ferromagnetic in r²SCAN, unlike the real metal; the moments lower that metal by about 40 meV per Sc atom), hcp Hf, grey Sn and graphite.", "No lower state came from starting with parallel or opposed spins."]}, "run_times": {"relaxation_and_ground_state": ["The learned potential PET-MAD, first guess at the structure, which DFT may not use (8 atoms): 14 s on 4 vCPUs (AMD EPYC).", "r²SCAN single point, 8 runs (8 atoms): from 10 s (324 k-points, light settings) to 25 s (324 k-points, spin-polarised, light settings) on 4 vCPUs (Intel Xeon), summing to 2.5 min.", "r²SCAN single point, 3 runs (16 atoms, spin-polarised, light settings): from 15 s to 30 s (both of those: 144 k-points) on 16 vCPUs (Intel Xeon), summing to 71 s.", "r²SCAN relaxation (8 atoms, 288 k-points, 5 steps): 16 s on 4 vCPUs (Intel Xeon).", "r²SCAN single point with band energies (8 atoms, 432 k-points, bands at 182 k-points): 7 s on 16 vCPUs (AMD EPYC).", "r²SCAN single point with density of states (8 atoms, 162 k-points, 1,296-point k-mesh for the density of states): 28 s on 4 vCPUs (Intel Xeon).", "r²SCAN+SOC single point with density of states (8 atoms, 162 k-points, 1,296-point k-mesh for the density of states): 26 s on 16 vCPUs (Intel Xeon).", "Together these used 41 vCPU-minutes."]}}